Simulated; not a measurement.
{"material": "amorphous Tb₀.₈La₀.₂O₁.₅ on GaN", "family": "amorphous insulators on GaN and silicon carbide", "design": {"channel": "GaN", "host": "Tb", "guest": "La", "share": 0.2, "nitrogen": 0}, "what": "one periodic stack of partly crystallised Tb₀.₈La₀.₂O₁.₅ and GaN(0001), with two interfaces", "formula": "Ga120La8Tb32H18N120O69", "method": "Quenched from the melt with the learned potential PET-MAD, and partly relaxed in r²SCAN (our DFT code) with the channel's inner planes held. The barriers use this stack's line-up, HSE06 edges for the channel, and dielectric-dependent PBE0 edges for the vibrating glass. The channel is two mirrored halves, whose backs are capped with hydrogen and face each other across a gap.", "check_against_measurements": {"summary": "Barriers for holes were compared with 18 photoemission values from three groups, mostly of simple oxides on GaN. A change of insulator within one group's values was 0.63 eV off, against 1.03 eV for predicting no change, but among the metal oxides alone it was hardly better than predicting no change. Barriers for electrons failed the same check (1.6 eV off, no better than no change), and oxynitrides, the interface's own dipole and the other properties are unchecked.", "properties": {"barrier for holes": {"bar": "missed, with an error in a change of 0.63 eV, where 0.5 was allowed and predicting no change gives 1.03", "least_change_taken_as_resolved": "0.65 eV"}}, "failed": {"barrier for electrons": "an error in a change of 1.63 eV, against a bar of 0.50 and 1.60 for predicting no change"}}, "known_limit": "Against 12 measured cases on GaN and SiC, ten of this method's conduction edges were within about 0.8 eV, as often high as low. MgO's was about 3 eV too low, and that of an oxide of Al and Ti 1.5 eV too high. So a change in the barrier for electrons between insulators was no better than predicting none. Where our DFT code holds a lanthanide's 4f shell in the core, it uses pslibrary's PAW files with an added f projector. That projector was set by agreement with VASP, so a repeat in VASP isn't wholly independent.", "caveats": ["The learned potential treated Tb as Y. DFT has Tb with its 4f shell in the core, so the edges leave out any 4f levels.", "By our own rule, a cell is partly crystallised if its cations' strongest Bragg peak is over half a perfect crystal's. Glassy ones have 0.15 to 0.4 of it, and some lie between.", "The hybrid's gaps of these glasses can miss those of real films by about 2 eV either way. Silica's is 9.9 eV against a measured 8.9 (Afanas'ev and Stesmans, 2000), and MgO's barriers on GaN are 2.3 eV for holes and 0.1 for electrons, against a measured 1.2 and 2.8 (Supardan and colleagues, 2019)."], "quench_ps": 13.8, "partly_crystallised": true, "strongest_bragg_peak_of_the_cations": 0.676, "barriers_ev": {"electrons": 0.588, "holes": 1.589}, "r2scan_gap_at_one_k_point_ev": 1.925, "largest_force_left_ev_angstrom": 0.076, "structure_from_learned_potential": {"lattice_angstrom": [[9.567, 5.524, 0.0], [-9.567, 5.524, 0.0], [0.0, 0.0, 48.552]], "sites_fractional": [["Ga", 0.0041, 0.5016, 0.5768], ["Ga", 0.1662, 0.8355, 0.5783], ["Ga", 0.0036, 0.003, 0.5791], ["Ga", 0.169, 0.3335, 0.5786], ["Ga", 0.338, 0.6693, 0.5783], ["Ga", 0.335, 0.1709, 0.579], ["Ga", 0.5032, 0.4979, 0.5784], ["Ga", 0.6801, 0.831, 0.5781], ["Ga", 0.5058, 0.0009, 0.5777], ["Ga", 0.6685, 0.3267, 0.5757], ["Ga", 0.83, 0.655, 0.5775], ["Ga", 0.8348, 0.1645, 0.5786], ["N", 0.1725, 0.6717, 0.5646], ["N", 0.3365, 0.0019, 0.5658], ["N", 0.1683, 0.1676, 0.5648], ["N", 0.3358, 0.5004, 0.5655], ["N", 0.5086, 0.8334, 0.5657], ["N", 0.5015, 0.332, 0.5643], ["N", 0.6678, 0.6613, 0.5641], ["N", 0.8388, 0.0013, 0.5646], ["N", 0.6699, 0.1616, 0.5633], ["N", 0.8356, 0.4951, 0.5635], ["N", 0.9966, 0.8305, 0.5657], ["N", 0.0026, 0.3322, 0.5649], ["Ga", 0.1678, 0.6677, 0.5245], ["Ga", 0.3339, 0.0006, 0.5251], ["Ga", 0.1667, 0.1667, 0.5247], ["Ga", 0.3336, 0.4999, 0.5249], ["Ga", 0.5014, 0.8334, 0.525], ["Ga", 0.4996, 0.3331, 0.5245], ["Ga", 0.6665, 0.6658, 0.5243], ["Ga", 0.8342, 0.0005, 0.5247], ["Ga", 0.6673, 0.1656, 0.5239], ["Ga", 0.8337, 0.4996, 0.5239], ["Ga", 0.9993, 0.8332, 0.525], ["Ga", 0.0002, 0.3327, 0.5247], ["N", 0.0, 0.5, 0.5112], ["N", 0.1667, 0.8333, 0.5112], ["N", 0.0, 0.0, 0.5112], ["N", 0.1667, 0.3333, 0.5112], ["N", 0.3333, 0.6667, 0.5112], ["N", 0.3333, 0.1667, 0.5112], ["N", 0.5, 0.5, 0.5112], ["N", 0.6667, 0.8333, 0.5112], ["N", 0.5, 0.0, 0.5112], ["N", 0.6667, 0.3333, 0.5112], ["N", 0.8333, 0.6667, 0.5112], ["N", 0.8333, 0.1667, 0.5112], ["Ga", 0.0, 0.5, 0.4709], ["Ga", 0.1667, 0.8333, 0.4709], ["Ga", 0.0, 0.0, 0.4709], ["Ga", 0.1667, 0.3333, 0.4709], ["Ga", 0.3333, 0.6667, 0.4709], ["Ga", 0.3333, 0.1667, 0.4709], ["Ga", 0.5, 0.5, 0.4709], ["Ga", 0.6667, 0.8333, 0.4709], ["Ga", 0.5, 0.0, 0.4709], ["Ga", 0.6667, 0.3333, 0.4709], ["Ga", 0.8333, 0.6667, 0.4709], ["Ga", 0.8333, 0.1667, 0.4709], ["N", 0.1667, 0.6667, 0.4577], ["N", 0.3333, 1.0, 0.4577], ["N", 0.1667, 0.1667, 0.4577], ["N", 0.3333, 0.5, 0.4577], ["N", 0.5, 0.8333, 0.4577], ["N", 0.5, 0.3333, 0.4577], ["N", 0.6667, 0.6667, 0.4577], ["N", 0.8333, 1.0, 0.4577], ["N", 0.6667, 0.1667, 0.4577], ["N", 0.8333, 0.5, 0.4577], ["N", 0.0, 0.8333, 0.4577], ["N", 1.0, 0.3333, 0.4577], ["Ga", 0.1667, 0.6667, 0.4174], ["Ga", 0.3333, 1.0, 0.4174], ["Ga", 0.1667, 0.1667, 0.4174], ["Ga", 0.3333, 0.5, 0.4174], ["Ga", 0.5, 0.8333, 0.4174], ["Ga", 0.5, 0.3333, 0.4174], ["Ga", 0.6667, 0.6667, 0.4174], ["Ga", 0.8333, 1.0, 0.4174], ["Ga", 0.6667, 0.1667, 0.4174], ["Ga", 0.8333, 0.5, 0.4174], ["Ga", 0.0, 0.8333, 0.4174], ["Ga", 1.0, 0.3333, 0.4174], ["N", 0.0, 0.5, 0.4042], ["N", 0.1667, 0.8333, 0.4042], ["N", 0.0, 0.0, 0.4042], ["N", 0.1667, 0.3333, 0.4042], ["N", 0.3333, 0.6667, 0.4042], ["N", 0.3333, 0.1667, 0.4042], ["N", 0.5, 0.5, 0.4042], ["N", 0.6667, 0.8333, 0.4042], ["N", 0.5, 0.0, 0.4042], ["N", 0.6667, 0.3333, 0.4042], ["N", 0.8333, 0.6667, 0.4042], ["N", 0.8333, 0.1667, 0.4042], ["Ga", 0.0, 0.5, 0.3639], ["Ga", 0.1667, 0.8333, 0.3639], ["Ga", 0.0, 0.0, 0.3639], ["Ga", 0.1667, 0.3333, 0.3639], ["Ga", 0.3333, 0.6667, 0.3639], ["Ga", 0.3333, 0.1667, 0.3639], ["Ga", 0.5, 0.5, 0.3639], ["Ga", 0.6667, 0.8333, 0.3639], ["Ga", 0.5, 0.0, 0.3639], ["Ga", 0.6667, 0.3333, 0.3639], ["Ga", 0.8333, 0.6667, 0.3639], ["Ga", 0.8333, 0.1667, 0.3639], ["N", 0.1667, 0.6667, 0.3507], ["N", 0.3333, 1.0, 0.3507], ["N", 0.1667, 0.1667, 0.3507], ["N", 0.3333, 0.5, 0.3507], ["N", 0.5, 0.8333, 0.3507], ["N", 0.5, 0.3333, 0.3507], ["N", 0.6667, 0.6667, 0.3507], ["N", 0.8333, 1.0, 0.3507], ["N", 0.6667, 0.1667, 0.3507], ["N", 0.8333, 0.5, 0.3507], ["N", 0.0, 0.8333, 0.3507], ["N", 1.0, 0.3333, 0.3507], ["H", 0.3333, 1.0, 0.3297], ["H", 0.1667, 0.1667, 0.3297], ["H", 0.3333, 0.5, 0.3297], ["H", 0.5, 0.8333, 0.3297], ["H", 0.6667, 0.6667, 0.3297], ["H", 0.6667, 0.1667, 0.3297], ["H", 0.8333, 0.5, 0.3297], ["H", 0.0, 0.8333, 0.3297], ["H", 1.0, 0.3333, 0.3297], ["Ga", 0.0021, 0.4998, 0.0016], ["Ga", 0.1709, 0.8301, 0.9985], ["Ga", 0.9968, 0.0012, 0.9981], ["Ga", 0.1677, 0.3301, 0.9985], ["Ga", 0.3276, 0.6568, 0.0018], ["Ga", 0.3304, 0.1623, 0.9988], ["Ga", 0.4953, 0.4971, 0.0019], ["Ga", 0.659, 0.838, 0.9988], ["Ga", 0.4967, 0.0024, 0.0029], ["Ga", 0.6712, 0.3486, 0.9997], ["Ga", 0.834, 0.6739, 0.0008], ["Ga", 0.8343, 0.1699, 0.0004], ["N", 0.1665, 0.6666, 0.0142], ["N", 0.3286, 0.9984, 0.0139], ["N", 0.1641, 0.1639, 0.0126], ["N", 0.329, 0.4941, 0.0147], ["N", 0.4934, 0.8314, 0.0137], ["N", 0.498, 0.33, 0.0132], ["N", 0.664, 0.6711, 0.0127], ["N", 0.8296, 0.9993, 0.0125], ["N", 0.6672, 0.1745, 0.0126], ["N", 0.8372, 0.5076, 0.0138], ["N", 0.0051, 0.8378, 0.012], ["N", 0.0022, 0.3323, 0.0133], ["Ga", 0.1668, 0.6675, 0.0538], ["Ga", 0.3317, 0.9998, 0.0536], ["Ga", 0.1664, 0.1664, 0.0527], ["Ga", 0.3322, 0.4986, 0.0541], ["Ga", 0.4995, 0.8327, 0.0537], ["Ga", 0.4995, 0.3319, 0.0533], ["Ga", 0.6664, 0.6677, 0.0532], ["Ga", 0.8332, 0.9995, 0.053], ["Ga", 0.6674, 0.1685, 0.0533], ["Ga", 0.8337, 0.5009, 0.0537], ["Ga", 0.0017, 0.8348, 0.0527], ["Ga", 0.0011, 0.333, 0.0534], ["N", 0.0, 0.5, 0.0667], ["N", 0.1667, 0.8333, 0.0667], ["N", 0.0, 0.0, 0.0667], ["N", 0.1667, 0.3333, 0.0667], ["N", 0.3333, 0.6667, 0.0667], ["N", 0.3333, 0.1667, 0.0667], ["N", 0.5, 0.5, 0.0667], ["N", 0.6667, 0.8333, 0.0667], ["N", 0.5, 0.0, 0.0667], ["N", 0.6667, 0.3333, 0.0667], ["N", 0.8333, 0.6667, 0.0667], ["N", 0.8333, 0.1667, 0.0667], ["Ga", 0.0, 0.5, 0.107], ["Ga", 0.1667, 0.8333, 0.107], ["Ga", 0.0, 0.0, 0.107], ["Ga", 0.1667, 0.3333, 0.107], ["Ga", 0.3333, 0.6667, 0.107], ["Ga", 0.3333, 0.1667, 0.107], ["Ga", 0.5, 0.5, 0.107], ["Ga", 0.6667, 0.8333, 0.107], ["Ga", 0.5, 0.0, 0.107], ["Ga", 0.6667, 0.3333, 0.107], ["Ga", 0.8333, 0.6667, 0.107], ["Ga", 0.8333, 0.1667, 0.107], ["N", 0.1667, 0.6667, 0.1202], ["N", 0.3333, 1.0, 0.1202], ["N", 0.1667, 0.1667, 0.1202], ["N", 0.3333, 0.5, 0.1202], ["N", 0.5, 0.8333, 0.1202], ["N", 0.5, 0.3333, 0.1202], ["N", 0.6667, 0.6667, 0.1202], ["N", 0.8333, 1.0, 0.1202], ["N", 0.6667, 0.1667, 0.1202], ["N", 0.8333, 0.5, 0.1202], ["N", 0.0, 0.8333, 0.1202], ["N", 1.0, 0.3333, 0.1202], ["Ga", 0.1667, 0.6667, 0.1605], ["Ga", 0.3333, 1.0, 0.1605], ["Ga", 0.1667, 0.1667, 0.1605], ["Ga", 0.3333, 0.5, 0.1605], ["Ga", 0.5, 0.8333, 0.1605], ["Ga", 0.5, 0.3333, 0.1605], ["Ga", 0.6667, 0.6667, 0.1605], ["Ga", 0.8333, 1.0, 0.1605], ["Ga", 0.6667, 0.1667, 0.1605], ["Ga", 0.8333, 0.5, 0.1605], ["Ga", 0.0, 0.8333, 0.1605], ["Ga", 1.0, 0.3333, 0.1605], ["N", 0.0, 0.5, 0.1737], ["N", 0.1667, 0.8333, 0.1737], ["N", 0.0, 0.0, 0.1737], ["N", 0.1667, 0.3333, 0.1737], ["N", 0.3333, 0.6667, 0.1737], ["N", 0.3333, 0.1667, 0.1737], ["N", 0.5, 0.5, 0.1737], ["N", 0.6667, 0.8333, 0.1737], ["N", 0.5, 0.0, 0.1737], ["N", 0.6667, 0.3333, 0.1737], ["N", 0.8333, 0.6667, 0.1737], ["N", 0.8333, 0.1667, 0.1737], ["Ga", 0.0, 0.5, 0.214], ["Ga", 0.1667, 0.8333, 0.214], ["Ga", 0.0, 0.0, 0.214], ["Ga", 0.1667, 0.3333, 0.214], ["Ga", 0.3333, 0.6667, 0.214], ["Ga", 0.3333, 0.1667, 0.214], ["Ga", 0.5, 0.5, 0.214], ["Ga", 0.6667, 0.8333, 0.214], ["Ga", 0.5, 0.0, 0.214], ["Ga", 0.6667, 0.3333, 0.214], ["Ga", 0.8333, 0.6667, 0.214], ["Ga", 0.8333, 0.1667, 0.214], ["N", 0.1667, 0.6667, 0.2272], ["N", 0.3333, 1.0, 0.2272], ["N", 0.1667, 0.1667, 0.2272], ["N", 0.3333, 0.5, 0.2272], ["N", 0.5, 0.8333, 0.2272], ["N", 0.5, 0.3333, 0.2272], ["N", 0.6667, 0.6667, 0.2272], ["N", 0.8333, 1.0, 0.2272], ["N", 0.6667, 0.1667, 0.2272], ["N", 0.8333, 0.5, 0.2272], ["N", 0.0, 0.8333, 0.2272], ["N", 1.0, 0.3333, 0.2272], ["H", 0.3333, 1.0, 0.2482], ["H", 0.1667, 0.1667, 0.2482], ["H", 0.3333, 0.5, 0.2482], ["H", 0.5, 0.8333, 0.2482], ["H", 0.6667, 0.6667, 0.2482], ["H", 0.6667, 0.1667, 0.2482], ["H", 0.8333, 0.5, 0.2482], ["H", 0.0, 0.8333, 0.2482], ["H", 1.0, 0.3333, 0.2482], ["Tb", 0.3451, 0.0201, 0.6388], ["O", 0.4879, 0.0071, 0.965], ["O", 0.3125, 0.629, 0.964], ["O", 0.0089, 0.4767, 0.7891], ["O", 0.2482, 0.3926, 0.9031], ["O", 0.4887, 0.4868, 0.9648], ["O", 0.8308, 0.3685, 0.6616], ["Tb", 0.6245, 0.6549, 0.6997], ["Tb", 0.9955, 0.3446, 0.6395], ["Tb", 0.4237, 0.2581, 0.6929], ["Tb", 0.8421, 0.7757, 0.877], ["O", 0.9842, 0.9994, 0.9596], ["Tb", 0.9037, 0.8095, 0.6369], ["O", 0.5339, 0.5186, 0.9091], ["O", 0.3177, 0.4486, 0.8439], ["O", 0.9595, 0.7063, 0.7851], ["O", 0.0123, 0.0096, 0.6174], ["Tb", 0.8393, 0.7917, 0.7533], ["O", 0.9626, 0.4592, 0.9068], ["Tb", 0.8996, 0.565, 0.94], ["Tb", 0.8846, 0.5226, 0.6936], ["O", 0.4233, 0.2141, 0.7373], ["O", 0.7144, 0.8239, 0.6154], ["O", 0.8665, 0.9065, 0.7923], ["La", 0.1098, 0.6679, 0.8766], ["O", 0.6339, 0.6823, 0.8537], ["O", 0.0146, 0.503, 0.964], ["La", 0.4351, 0.8314, 0.7039], ["O", 0.318, 0.1737, 0.6168], ["O", 0.1802, 0.3271, 0.9604], ["O", 0.582, 0.967, 0.8201], ["O", 0.2284, 0.1184, 0.9056], ["O", 0.9274, 0.6806, 0.7275], ["O", 0.3155, 0.1441, 0.9609], ["O", 0.9612, 0.1728, 0.8966], ["O", 0.9485, 0.9621, 0.8517], ["O", 0.6889, 0.1153, 0.909], ["Tb", 0.8345, 0.0282, 0.9324], ["Tb", 0.6483, 0.44, 0.6383], ["La", 0.3738, 0.892, 0.8037], ["O", 0.9953, 0.7527, 0.908], ["O", 0.1917, 0.8215, 0.9596], ["Tb", 0.1568, 0.1679, 0.6456], ["O", 0.0197, 0.4782, 0.7205], ["La", 0.4037, 0.5605, 0.7602], ["O", 0.3063, 0.6784, 0.9056], ["O", 0.0179, 0.9804, 0.7313], ["O", 0.1713, 0.5128, 0.6643], ["O", 0.6304, 0.843, 0.9602], ["Tb", 0.4186, 0.5786, 0.8827], ["Tb", 0.5599, 0.845, 0.6372], ["O", 0.8342, 0.1663, 0.6165], ["Tb", 0.6941, 0.8575, 0.821], ["Tb", 0.1832, 0.5257, 0.8171], ["O", 0.5062, 0.4891, 0.6166], ["Tb", 0.8927, 0.5348, 0.8158], ["O", 0.3159, 0.355, 0.6749], ["O", 0.3533, 0.6815, 0.6168], ["O", 0.627, 0.5753, 0.7451], ["O", 0.7579, 0.8327, 0.9108], ["Tb", 0.1645, 0.4065, 0.7035], ["O", 0.027, 0.5147, 0.6139], ["O", 0.2552, 0.7236, 0.8372], ["La", 0.6065, 0.3814, 0.763], ["O", 0.5111, 0.6858, 0.6674], ["Tb", 0.0216, 0.8817, 0.8154], ["O", 0.8335, 0.6884, 0.9628], ["Tb", 0.3545, 0.3277, 0.9356], ["O", 0.3813, 0.6079, 0.716], ["O", 0.6627, 0.9953, 0.6744], ["O", 0.2259, 0.0548, 0.675], ["Tb", 0.1472, 0.4666, 0.9351], ["O", 0.283, 0.6761, 0.7802], ["La", 0.1467, 0.1925, 0.8733], ["O", 0.3504, 0.8494, 0.6639], ["O", 0.0138, 0.2056, 0.6764], ["O", 0.5127, 0.0002, 0.6165], ["O", 0.517, 0.2, 0.662], ["O", 0.1725, 0.3375, 0.6176], ["Tb", 0.3559, 0.5113, 0.6418], ["O", 0.7014, 0.3862, 0.9609], ["Tb", 0.5201, 0.4991, 0.8227], ["Tb", 0.1327, 0.96, 0.9382], ["O", 0.8216, 0.1698, 0.9626], ["O", 0.2312, 0.0124, 0.801], ["O", 0.2103, 0.339, 0.7437], ["O", 0.6969, 0.8466, 0.7262], ["O", 0.4191, 0.3719, 0.7842], ["Tb", 0.095, 0.869, 0.7032], ["O", 0.9562, 0.705, 0.8466], ["O", 0.6707, 0.4303, 0.8099], ["O", 0.8364, 0.8286, 0.6784], ["O", 0.5497, 0.6726, 0.7991], ["O", 0.6479, 0.4731, 0.6867], ["Tb", 0.1631, 0.6823, 0.6413], ["O", 0.0023, 0.4595, 0.8475], ["O", 0.1586, 0.8465, 0.6166], ["O", 0.8127, 0.6181, 0.6154], ["La", 0.8443, 0.2652, 0.8786], ["Tb", 0.6473, 0.6674, 0.9428], ["Tb", 0.3922, 0.8136, 0.9433], ["O", 0.0126, 0.7096, 0.6689], ["Tb", 0.8465, 0.0066, 0.6971], ["O", 0.6583, 0.2976, 0.6125], ["Tb", 0.0805, 0.6349, 0.7537], ["Tb", 0.6797, 0.166, 0.6454], ["O", 0.2388, 0.8253, 0.7271], ["Tb", 0.6498, 0.1842, 0.9467], ["La", 0.2156, 0.1554, 0.761]]}, "structure_after_r2scan": {"lattice_angstrom": [[9.567, 5.524, 0.0], [-9.567, 5.524, 0.0], [0.0, 0.0, 48.552]], "sites_fractional": [["Ga", 0.0026, 0.5006, 0.5765], ["Ga", 0.1639, 0.8345, 0.5782], ["Ga", 0.0024, 0.0021, 0.5786], ["Ga", 0.1671, 0.3322, 0.5782], ["Ga", 0.3366, 0.6693, 0.5783], ["Ga", 0.3338, 0.171, 0.5789], ["Ga", 0.5021, 0.4977, 0.578], ["Ga", 0.6788, 0.8299, 0.5778], ["Ga", 0.5041, 0.0006, 0.5778], ["Ga", 0.6673, 0.3258, 0.5758], ["Ga", 0.8287, 0.6541, 0.5772], ["Ga", 0.832, 0.1624, 0.5786], ["N", 0.1712, 0.6712, 0.5647], ["N", 0.3348, 0.0014, 0.5659], ["N", 0.1673, 0.1671, 0.5646], ["N", 0.3343, 0.5002, 0.5656], ["N", 0.5077, 0.8333, 0.5658], ["N", 0.5008, 0.3317, 0.5643], ["N", 0.667, 0.6609, 0.5638], ["N", 0.8375, 0.0004, 0.5645], ["N", 0.6682, 0.1608, 0.5634], ["N", 0.8342, 0.4941, 0.5634], ["N", 0.9951, 0.8297, 0.5655], ["N", 0.0003, 0.3306, 0.565], ["Ga", 0.1677, 0.6678, 0.5245], ["Ga", 0.3338, 0.0007, 0.5251], ["Ga", 0.1667, 0.1668, 0.5246], ["Ga", 0.3334, 0.5, 0.5249], ["Ga", 0.5015, 0.8336, 0.5251], ["Ga", 0.4996, 0.3331, 0.5245], ["Ga", 0.6665, 0.6659, 0.5242], ["Ga", 0.8341, 0.0005, 0.5246], ["Ga", 0.6672, 0.1656, 0.524], ["Ga", 0.8335, 0.4995, 0.5239], ["Ga", 0.9991, 0.833, 0.5249], ["Ga", 0.9998, 0.3324, 0.5248], ["N", 0.0, 0.5, 0.5112], ["N", 0.1667, 0.8333, 0.5112], ["N", 0.0, 0.0, 0.5112], ["N", 0.1667, 0.3333, 0.5112], ["N", 0.3333, 0.6667, 0.5112], ["N", 0.3333, 0.1667, 0.5112], ["N", 0.5, 0.5, 0.5112], ["N", 0.6667, 0.8333, 0.5112], ["N", 0.5, 0.0, 0.5112], ["N", 0.6667, 0.3333, 0.5112], ["N", 0.8333, 0.6667, 0.5112], ["N", 0.8333, 0.1667, 0.5112], ["Ga", 0.0, 0.5, 0.4709], ["Ga", 0.1667, 0.8333, 0.4709], ["Ga", 0.0, 0.0, 0.4709], ["Ga", 0.1667, 0.3333, 0.4709], ["Ga", 0.3333, 0.6667, 0.4709], ["Ga", 0.3333, 0.1667, 0.4709], ["Ga", 0.5, 0.5, 0.4709], ["Ga", 0.6667, 0.8333, 0.4709], ["Ga", 0.5, 0.0, 0.4709], ["Ga", 0.6667, 0.3333, 0.4709], ["Ga", 0.8333, 0.6667, 0.4709], ["Ga", 0.8333, 0.1667, 0.4709], ["N", 0.1667, 0.6667, 0.4577], ["N", 0.3333, 1.0, 0.4577], ["N", 0.1667, 0.1667, 0.4577], ["N", 0.3333, 0.5, 0.4577], ["N", 0.5, 0.8333, 0.4577], ["N", 0.5, 0.3333, 0.4577], ["N", 0.6667, 0.6667, 0.4577], ["N", 0.8333, 1.0, 0.4577], ["N", 0.6667, 0.1667, 0.4577], ["N", 0.8333, 0.5, 0.4577], ["N", 0.0, 0.8333, 0.4577], ["N", 1.0, 0.3333, 0.4577], ["Ga", 0.1667, 0.6667, 0.4174], ["Ga", 0.3333, 1.0, 0.4174], ["Ga", 0.1667, 0.1667, 0.4174], ["Ga", 0.3333, 0.5, 0.4174], ["Ga", 0.5, 0.8333, 0.4174], ["Ga", 0.5, 0.3333, 0.4174], ["Ga", 0.6667, 0.6667, 0.4174], ["Ga", 0.8333, 1.0, 0.4174], ["Ga", 0.6667, 0.1667, 0.4174], ["Ga", 0.8333, 0.5, 0.4174], ["Ga", 0.0, 0.8333, 0.4174], ["Ga", 1.0, 0.3333, 0.4174], ["N", 0.0, 0.5, 0.4042], ["N", 0.1667, 0.8333, 0.4042], ["N", 0.0, 0.0, 0.4042], ["N", 0.1667, 0.3333, 0.4042], ["N", 0.3333, 0.6667, 0.4042], ["N", 0.3333, 0.1667, 0.4042], ["N", 0.5, 0.5, 0.4042], ["N", 0.6667, 0.8333, 0.4042], ["N", 0.5, 0.0, 0.4042], ["N", 0.6667, 0.3333, 0.4042], ["N", 0.8333, 0.6667, 0.4042], ["N", 0.8333, 0.1667, 0.4042], ["Ga", 0.0, 0.5, 0.3639], ["Ga", 0.1667, 0.8333, 0.3639], ["Ga", 0.0, 0.0, 0.3639], ["Ga", 0.1667, 0.3333, 0.3639], ["Ga", 0.3333, 0.6667, 0.3639], ["Ga", 0.3333, 0.1667, 0.3639], ["Ga", 0.5, 0.5, 0.3639], ["Ga", 0.6667, 0.8333, 0.3639], ["Ga", 0.5, 0.0, 0.3639], ["Ga", 0.6667, 0.3333, 0.3639], ["Ga", 0.8333, 0.6667, 0.3639], ["Ga", 0.8333, 0.1667, 0.3639], ["N", 0.1667, 0.6667, 0.3507], ["N", 0.3333, 1.0, 0.3507], ["N", 0.1667, 0.1667, 0.3507], ["N", 0.3333, 0.5, 0.3507], ["N", 0.5, 0.8333, 0.3507], ["N", 0.5, 0.3333, 0.3507], ["N", 0.6667, 0.6667, 0.3507], ["N", 0.8333, 1.0, 0.3507], ["N", 0.6667, 0.1667, 0.3507], ["N", 0.8333, 0.5, 0.3507], ["N", 0.0, 0.8333, 0.3507], ["N", 1.0, 0.3333, 0.3507], ["H", 0.3333, 1.0, 0.3297], ["H", 0.1667, 0.1667, 0.3297], ["H", 0.3333, 0.5, 0.3297], ["H", 0.5, 0.8333, 0.3297], ["H", 0.6667, 0.6667, 0.3297], ["H", 0.6667, 0.1667, 0.3297], ["H", 0.8333, 0.5, 0.3297], ["H", 0.0, 0.8333, 0.3297], ["H", 1.0, 0.3333, 0.3297], ["Ga", 0.0026, 0.5013, 0.0018], ["Ga", 0.1713, 0.8316, 0.9986], ["Ga", 0.997, 0.0028, 0.9981], ["Ga", 0.1678, 0.3315, 0.9984], ["Ga", 0.3282, 0.6584, 0.0017], ["Ga", 0.33, 0.1628, 0.9986], ["Ga", 0.4946, 0.4973, 0.0017], ["Ga", 0.6593, 0.8393, 0.999], ["Ga", 0.4972, 0.0036, 0.0029], ["Ga", 0.6712, 0.3501, 0.9999], ["Ga", 0.8346, 0.6758, 0.001], ["Ga", 0.8341, 0.1714, 0.0003], ["N", 0.1673, 0.668, 0.0141], ["N", 0.3291, 0.9996, 0.0139], ["N", 0.1646, 0.1654, 0.0124], ["N", 0.329, 0.4953, 0.0145], ["N", 0.4937, 0.8327, 0.0137], ["N", 0.4976, 0.3307, 0.0131], ["N", 0.6638, 0.6717, 0.0126], ["N", 0.8301, 0.0011, 0.0124], ["N", 0.6676, 0.1761, 0.0127], ["N", 0.8376, 0.5092, 0.0137], ["N", 0.0059, 0.8398, 0.012], ["N", 0.0024, 0.3336, 0.0132], ["Ga", 0.167, 0.6678, 0.0538], ["Ga", 0.3317, 1.0, 0.0536], ["Ga", 0.1664, 0.1667, 0.0527], ["Ga", 0.332, 0.4987, 0.054], ["Ga", 0.4994, 0.8328, 0.0538], ["Ga", 0.4992, 0.3319, 0.0533], ["Ga", 0.6662, 0.6677, 0.0532], ["Ga", 0.8333, 0.9999, 0.053], ["Ga", 0.6674, 0.1688, 0.0533], ["Ga", 0.8338, 0.5012, 0.0538], ["Ga", 0.002, 0.8352, 0.0527], ["Ga", 0.0012, 0.3332, 0.0533], ["N", 0.0, 0.5, 0.0667], ["N", 0.1667, 0.8333, 0.0667], ["N", 0.0, 0.0, 0.0667], ["N", 0.1667, 0.3333, 0.0667], ["N", 0.3333, 0.6667, 0.0667], ["N", 0.3333, 0.1667, 0.0667], ["N", 0.5, 0.5, 0.0667], ["N", 0.6667, 0.8333, 0.0667], ["N", 0.5, 0.0, 0.0667], ["N", 0.6667, 0.3333, 0.0667], ["N", 0.8333, 0.6667, 0.0667], ["N", 0.8333, 0.1667, 0.0667], ["Ga", 0.0, 0.5, 0.107], ["Ga", 0.1667, 0.8333, 0.107], ["Ga", 0.0, 0.0, 0.107], ["Ga", 0.1667, 0.3333, 0.107], ["Ga", 0.3333, 0.6667, 0.107], ["Ga", 0.3333, 0.1667, 0.107], ["Ga", 0.5, 0.5, 0.107], ["Ga", 0.6667, 0.8333, 0.107], ["Ga", 0.5, 0.0, 0.107], ["Ga", 0.6667, 0.3333, 0.107], ["Ga", 0.8333, 0.6667, 0.107], ["Ga", 0.8333, 0.1667, 0.107], ["N", 0.1667, 0.6667, 0.1202], ["N", 0.3333, 1.0, 0.1202], ["N", 0.1667, 0.1667, 0.1202], ["N", 0.3333, 0.5, 0.1202], ["N", 0.5, 0.8333, 0.1202], ["N", 0.5, 0.3333, 0.1202], ["N", 0.6667, 0.6667, 0.1202], ["N", 0.8333, 1.0, 0.1202], ["N", 0.6667, 0.1667, 0.1202], ["N", 0.8333, 0.5, 0.1202], ["N", 0.0, 0.8333, 0.1202], ["N", 1.0, 0.3333, 0.1202], ["Ga", 0.1667, 0.6667, 0.1605], ["Ga", 0.3333, 1.0, 0.1605], ["Ga", 0.1667, 0.1667, 0.1605], ["Ga", 0.3333, 0.5, 0.1605], ["Ga", 0.5, 0.8333, 0.1605], ["Ga", 0.5, 0.3333, 0.1605], ["Ga", 0.6667, 0.6667, 0.1605], ["Ga", 0.8333, 1.0, 0.1605], ["Ga", 0.6667, 0.1667, 0.1605], ["Ga", 0.8333, 0.5, 0.1605], ["Ga", 0.0, 0.8333, 0.1605], ["Ga", 1.0, 0.3333, 0.1605], ["N", 0.0, 0.5, 0.1737], ["N", 0.1667, 0.8333, 0.1737], ["N", 0.0, 0.0, 0.1737], ["N", 0.1667, 0.3333, 0.1737], ["N", 0.3333, 0.6667, 0.1737], ["N", 0.3333, 0.1667, 0.1737], ["N", 0.5, 0.5, 0.1737], ["N", 0.6667, 0.8333, 0.1737], ["N", 0.5, 0.0, 0.1737], ["N", 0.6667, 0.3333, 0.1737], ["N", 0.8333, 0.6667, 0.1737], ["N", 0.8333, 0.1667, 0.1737], ["Ga", 0.0, 0.5, 0.214], ["Ga", 0.1667, 0.8333, 0.214], ["Ga", 0.0, 0.0, 0.214], ["Ga", 0.1667, 0.3333, 0.214], ["Ga", 0.3333, 0.6667, 0.214], ["Ga", 0.3333, 0.1667, 0.214], ["Ga", 0.5, 0.5, 0.214], ["Ga", 0.6667, 0.8333, 0.214], ["Ga", 0.5, 0.0, 0.214], ["Ga", 0.6667, 0.3333, 0.214], ["Ga", 0.8333, 0.6667, 0.214], ["Ga", 0.8333, 0.1667, 0.214], ["N", 0.1667, 0.6667, 0.2272], ["N", 0.3333, 1.0, 0.2272], ["N", 0.1667, 0.1667, 0.2272], ["N", 0.3333, 0.5, 0.2272], ["N", 0.5, 0.8333, 0.2272], ["N", 0.5, 0.3333, 0.2272], ["N", 0.6667, 0.6667, 0.2272], ["N", 0.8333, 1.0, 0.2272], ["N", 0.6667, 0.1667, 0.2272], ["N", 0.8333, 0.5, 0.2272], ["N", 0.0, 0.8333, 0.2272], ["N", 1.0, 0.3333, 0.2272], ["H", 0.3333, 1.0, 0.2482], ["H", 0.1667, 0.1667, 0.2482], ["H", 0.3333, 0.5, 0.2482], ["H", 0.5, 0.8333, 0.2482], ["H", 0.6667, 0.6667, 0.2482], ["H", 0.6667, 0.1667, 0.2482], ["H", 0.8333, 0.5, 0.2482], ["H", 0.0, 0.8333, 0.2482], ["H", 1.0, 0.3333, 0.2482], ["Tb", 0.3397, 0.0187, 0.6386], ["O", 0.4901, 0.0091, 0.9652], ["O", 0.3135, 0.6314, 0.9637], ["O", 0.0082, 0.474, 0.7893], ["O", 0.2486, 0.3948, 0.9024], ["O", 0.4854, 0.4866, 0.9646], ["O", 0.8267, 0.3695, 0.6616], ["Tb", 0.6185, 0.6498, 0.6991], ["Tb", 0.9885, 0.3403, 0.6393], ["Tb", 0.4172, 0.2568, 0.6936], ["Tb", 0.8339, 0.7728, 0.8767], ["O", 0.9831, 0.0015, 0.9595], ["Tb", 0.9002, 0.8083, 0.6367], ["O", 0.5353, 0.5184, 0.9083], ["O", 0.3209, 0.4528, 0.8436], ["O", 0.9494, 0.6975, 0.7863], ["O", 0.0094, 0.0081, 0.6168], ["Tb", 0.823, 0.7777, 0.7556], ["O", 0.9547, 0.4554, 0.907], ["Tb", 0.8971, 0.5654, 0.9404], ["Tb", 0.8747, 0.5202, 0.6945], ["O", 0.4034, 0.1959, 0.738], ["O", 0.7118, 0.8207, 0.6152], ["O", 0.8995, 0.9318, 0.7906], ["La", 0.0995, 0.6592, 0.877], ["O", 0.6292, 0.6885, 0.8527], ["O", 0.0148, 0.5054, 0.9642], ["La", 0.4293, 0.8254, 0.7037], ["O", 0.3158, 0.1759, 0.6166], ["O", 0.1794, 0.3282, 0.9602], ["O", 0.5928, 0.9655, 0.817], ["O", 0.2267, 0.119, 0.9047], ["O", 0.9236, 0.6802, 0.7288], ["O", 0.314, 0.1429, 0.9606], ["O", 0.9593, 0.1699, 0.8968], ["O", 0.9343, 0.9545, 0.8499], ["O", 0.6823, 0.1098, 0.9087], ["Tb", 0.8301, 0.0272, 0.9325], ["Tb", 0.6436, 0.4379, 0.6381], ["La", 0.3749, 0.8892, 0.8043], ["O", 0.9922, 0.7538, 0.9079], ["O", 0.1923, 0.8229, 0.9596], ["Tb", 0.1508, 0.1658, 0.6458], ["O", 0.0136, 0.476, 0.7208], ["La", 0.409, 0.5597, 0.7597], ["O", 0.2997, 0.6761, 0.9054], ["O", 0.0063, 0.9757, 0.7309], ["O", 0.1656, 0.5095, 0.6642], ["O", 0.6321, 0.8451, 0.9606], ["Tb", 0.4218, 0.5851, 0.882], ["Tb", 0.5597, 0.8464, 0.6372], ["O", 0.825, 0.1584, 0.6166], ["Tb", 0.7182, 0.8699, 0.8196], ["Tb", 0.1811, 0.5227, 0.8175], ["O", 0.5039, 0.4901, 0.616], ["Tb", 0.884, 0.5232, 0.8161], ["O", 0.3111, 0.3538, 0.6747], ["O", 0.3501, 0.6834, 0.6168], ["O", 0.6134, 0.551, 0.7427], ["O", 0.7466, 0.8309, 0.9102], ["Tb", 0.1581, 0.4023, 0.7036], ["O", 0.0233, 0.5123, 0.6136], ["O", 0.2464, 0.7212, 0.8377], ["La", 0.5842, 0.3599, 0.7642], ["O", 0.5029, 0.6846, 0.6674], ["Tb", 0.0263, 0.8759, 0.8156], ["O", 0.8359, 0.6944, 0.9631], ["Tb", 0.3525, 0.3269, 0.9352], ["O", 0.3746, 0.6003, 0.7161], ["O", 0.6566, 0.9918, 0.6761], ["O", 0.2213, 0.054, 0.6753], ["Tb", 0.1468, 0.469, 0.9349], ["O", 0.2905, 0.6724, 0.7817], ["La", 0.1487, 0.2014, 0.8731], ["O", 0.3437, 0.8483, 0.6645], ["O", 0.0066, 0.2013, 0.6767], ["O", 0.5079, 0.9996, 0.6166], ["O", 0.5113, 0.2005, 0.6621], ["O", 0.1673, 0.3352, 0.6171], ["Tb", 0.351, 0.5099, 0.6412], ["O", 0.7004, 0.3904, 0.9612], ["Tb", 0.5297, 0.5046, 0.8221], ["Tb", 0.1282, 0.9581, 0.9377], ["O", 0.8199, 0.1736, 0.9625], ["O", 0.2369, 0.0045, 0.8009], ["O", 0.2084, 0.3354, 0.7438], ["O", 0.6868, 0.8349, 0.7278], ["O", 0.4081, 0.3714, 0.7857], ["Tb", 0.0927, 0.8673, 0.7042], ["O", 0.9448, 0.6942, 0.8472], ["O", 0.6598, 0.412, 0.8113], ["O", 0.8258, 0.8243, 0.6783], ["O", 0.611, 0.6817, 0.7941], ["O", 0.6429, 0.4693, 0.686], ["Tb", 0.1553, 0.6796, 0.6419], ["O", 0.9968, 0.4503, 0.8477], ["O", 0.152, 0.8444, 0.6164], ["O", 0.8106, 0.6169, 0.615], ["La", 0.8405, 0.2614, 0.8785], ["Tb", 0.6467, 0.6682, 0.9431], ["Tb", 0.3889, 0.8161, 0.9427], ["O", 0.0049, 0.7076, 0.6698], ["Tb", 0.8428, 0.0014, 0.699], ["O", 0.6561, 0.2949, 0.6125], ["Tb", 0.0756, 0.6314, 0.754], ["Tb", 0.6744, 0.1634, 0.6468], ["O", 0.2342, 0.819, 0.728], ["Tb", 0.6476, 0.1871, 0.9462], ["La", 0.1956, 0.1449, 0.7614]]}, "definitions": "The barrier for holes is the channel's valence edge less the insulator's, and that for electrons is the insulator's conduction edge less the channel's. By our own rule, the glass's valence edge passes over one filled level for every 20 anions, which in oxides usually puts it 0.2 to 0.7 eV under the highest, and with nitrogen can put it further. Its conduction edge passes over up to as many empty levels that are spread over fewer than ten atoms.", "run_times": ["r²SCAN and HSE06 on the channel's crystal in our DFT code (4 atoms): 11 s on 16 vCPUs (Intel Xeon).", "melt, quench and vibrations of the glass with PET-MAD, 6 runs (100 atoms): 1,936 to 3,171 s each on 4 vCPUs (AMD EPYC).", "r²SCAN relaxation of the glass in our DFT code, 6 runs (100 atoms): 165 to 871 s each on 16 vCPUs (AMD EPYC, Intel Xeon).", "levels of the glass in our DFT code, once with HSE06 and twice with dielectric-dependent PBE0, 6 runs (100 atoms): 283 to 722 s each on 16 vCPUs (AMD EPYC, Intel Xeon).", "melt and quench of the insulator on the channel with PET-MAD, 10 runs (277 atoms): 1,294 to 1,531 s each on 16 vCPUs (AMD EPYC).", "r²SCAN relaxation of the stack in our DFT code, 10 runs (367 atoms): 445 to 1,188 s each on 16 vCPUs (AMD EPYC, Intel Xeon)."]}